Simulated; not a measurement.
{"material": "amorphous Sc₀.₇Zr₀.₃O₁.₆₅ on In₂AsP", "family": "amorphous insulators on silicon, germanium and other cubic channels", "design": {"channel": "In2AsP", "host": "Sc", "guest": "Zr", "share": 0.3, "nitrogen": 0}, "what": "one cell of amorphous Sc₀.₇Zr₀.₃O₁.₆₅", "formula": "Sc28Zr12O66", "method": "Quenched from the melt with the learned potential PET-MAD, which also gave the vibrations, and relaxed with its cell in r²SCAN (our DFT code). The gap with vibrations is from one snapshot, so its difference from the gap at rest is noisy. A gap is at Γ. It passes over one filled level for every 20 anions, and up to as many empty ones that are spread over fewer than ten atoms. The optical permittivity is from r²SCAN in VASP.", "check_against_measurements": {"summary": "This method failed its check, against internal photoemission from one group on 12 channels and photoemission from seven groups on silicon. Between channels, a change in the insulator's conduction edge over the channel's valence edge was 0.68 eV off (root mean square), where 0.5 was allowed and predicting no change gives 0.70. A change of insulator was 0.69 eV off for electrons, against 0.64, and 0.87 for holes, against 0.92. Without silica, both were about twice as far off as predicting no change. Against internal photoemission, the conduction edges of insulators other than silica lay 0.5 eV too low on silicon, on average, and 0.5 eV too high on germanium. Barriers for holes were 0.7 eV too high on average, and Al₂O₃'s and HfO₂'s on silicon 0.9 to 2.3 eV too high. Nine of the alloy channels weren't compared, SiGe among them. The channel's gap, which the barrier for electrons subtracts, is unchecked, as are the density, the permittivity and the bonds.", "properties": {}}, "caveats": ["By our own rule, a cell is partly crystallised if its cations' strongest Bragg peak is over half a perfect crystal's. Glassy ones have 0.15 to 0.4 of it, and some lie between.", "The hybrid's gaps of these glasses can miss those of real films by about 2 eV either way. Silica's is 9.9 eV against a measured 8.9 (Afanas'ev and Stesmans, 2000)."], "quench_ps": 14.1, "partly_crystallised": false, "density_g_cm3": 4.01, "optical_permittivity_zz": 4.078, "gap_ev": {"r2scan": 4.21, "hse06": 5.397, "dielectric_dependent_pbe0": 6.115, "dielectric_dependent_pbe0_with_vibrations": 5.922}, "cations": {"Sc": {"anions_around": 5.75, "median_bond_angstrom": 2.122}, "Zr": {"anions_around": 6.25, "median_bond_angstrom": 2.127}}, "largest_force_left_ev_angstrom": 0.016, "structure_from_learned_potential": {"lattice_angstrom": [[11.198, 0.0, 0.0], [0.0, 11.198, 0.0], [0.0, 0.0, 11.198]], "sites_fractional": [["O", 0.9149, 0.1232, 0.7981], ["Zr", 0.5058, 0.964, 0.7397], ["O", 0.3746, 0.0895, 0.7152], ["O", 0.8466, 0.2046, 0.2599], ["Sc", 0.2915, 0.21, 0.6216], ["Sc", 0.1731, 0.5149, 0.6698], ["Sc", 0.5859, 0.8161, 0.2545], ["Sc", 0.5993, 0.3207, 0.0392], ["Sc", 0.793, 0.9434, 0.5606], ["Sc", 0.6825, 0.1067, 0.2695], ["O", 0.1339, 0.3603, 0.0749], ["O", 0.756, 0.6891, 0.9735], ["O", 0.7541, 0.7741, 0.5047], ["O", 0.818, 0.5844, 0.7774], ["O", 0.2734, 0.1725, 0.0843], ["O", 0.5165, 0.0017, 0.9036], ["O", 0.4447, 0.6579, 0.8928], ["Sc", 0.7761, 0.5454, 0.0981], ["O", 0.6251, 0.9531, 0.3783], ["O", 0.6021, 0.5182, 0.073], ["O", 0.2038, 0.6974, 0.3436], ["O", 0.6507, 0.0373, 0.6292], ["O", 0.3456, 0.524, 0.7358], ["Sc", 0.2689, 0.0692, 0.2315], ["O", 0.7777, 0.9961, 0.1589], ["O", 0.2786, 0.2859, 0.3155], ["O", 0.0008, 0.3736, 0.3205], ["O", 0.3499, 0.8664, 0.79], ["O", 0.1318, 0.1832, 0.5296], ["O", 0.9722, 0.201, 0.0382], ["O", 0.7801, 0.9125, 0.905], ["O", 0.1533, 0.0063, 0.9437], ["Sc", 0.569, 0.6919, 0.006], ["Zr", 0.0362, 0.7669, 0.3131], ["Zr", 0.7748, 0.628, 0.3823], ["Zr", 0.1204, 0.8382, 0.0255], ["O", 0.3834, 0.3912, 0.9806], ["O", 0.959, 0.9346, 0.319], ["O", 0.964, 0.9492, 0.0364], ["Zr", 0.965, 0.3595, 0.1416], ["O", 0.786, 0.3612, 0.05], ["Sc", 0.141, 0.3354, 0.4242], ["Zr", 0.9879, 0.2137, 0.6594], ["O", 0.3311, 0.529, 0.2062], ["O", 0.9504, 0.5176, 0.0486], ["O", 0.2781, 0.3848, 0.5611], ["O", 0.5921, 0.6641, 0.367], ["Sc", 0.4518, 0.0057, 0.4337], ["Sc", 0.9522, 0.956, 0.841], ["O", 0.5988, 0.7965, 0.7239], ["Zr", 0.3107, 0.7179, 0.2001], ["Sc", 0.643, 0.2165, 0.5837], ["Sc", 0.2764, 0.8091, 0.473], ["O", 0.5655, 0.3498, 0.664], ["O", 0.4845, 0.4404, 0.4131], ["Sc", 0.1442, 0.1991, 0.9634], ["Zr", 0.074, 0.0234, 0.4402], ["O", 0.6115, 0.1621, 0.1225], ["Sc", 0.2367, 0.0013, 0.7893], ["O", 0.4837, 0.6928, 0.1619], ["O", 0.775, 0.4928, 0.5031], ["Sc", 0.5121, 0.5226, 0.247], ["Zr", 0.8795, 0.474, 0.6475], ["O", 0.025, 0.7673, 0.8726], ["O", 0.6742, 0.2055, 0.9066], ["O", 0.7717, 0.4744, 0.2686], ["Sc", 0.9458, 0.0694, 0.1822], ["Sc", 0.7596, 0.7568, 0.7932], ["O", 0.1632, 0.201, 0.7728], ["O", 0.8776, 0.8561, 0.6944], ["Sc", 0.3108, 0.5391, 0.9188], ["O", 0.0124, 0.6047, 0.6708], ["O", 0.1433, 0.5146, 0.8481], ["Sc", 0.6522, 0.0394, 0.9964], ["Sc", 0.3988, 0.7071, 0.7249], ["Zr", 0.8191, 0.8356, 0.0776], ["Sc", 0.8398, 0.2541, 0.9072], ["Sc", 0.0596, 0.7805, 0.6587], ["Sc", 0.461, 0.2678, 0.3564], ["O", 0.2358, 0.694, 0.0331], ["O", 0.4342, 0.8715, 0.5658], ["O", 0.0424, 0.3914, 0.5841], ["O", 0.7625, 0.7178, 0.2141], ["Sc", 0.8138, 0.3367, 0.3875], ["O", 0.9214, 0.3576, 0.785], ["O", 0.4903, 0.3473, 0.1933], ["Sc", 0.5755, 0.7642, 0.5227], ["O", 0.4951, 0.6276, 0.5911], ["O", 0.8266, 0.2813, 0.5782], ["O", 0.4401, 0.0964, 0.2832], ["O", 0.6541, 0.2369, 0.4017], ["Sc", 0.9856, 0.5856, 0.8808], ["O", 0.447, 0.1782, 0.5155], ["O", 0.0975, 0.1138, 0.2818], ["O", 0.2134, 0.8886, 0.177], ["O", 0.951, 0.6439, 0.3914], ["Zr", 0.4523, 0.4567, 0.5887], ["O", 0.0884, 0.8428, 0.4864], ["O", 0.9951, 0.7537, 0.136], ["Zr", 0.3067, 0.3536, 0.1392], ["O", 0.2309, 0.7027, 0.6249], ["O", 0.4098, 0.8281, 0.3327], ["O", 0.0939, 0.9504, 0.7062], ["O", 0.2595, 0.9924, 0.4265], ["O", 0.6201, 0.8584, 0.0801], ["O", 0.9265, 0.0664, 0.5426]]}, "structure_after_r2scan": {"lattice_angstrom": [[11.279, -0.034, -0.026], [-0.034, 11.145, -0.18], [-0.026, -0.18, 11.233]], "sites_fractional": [["O", 0.9218, 0.1235, 0.8037], ["Zr", 0.5065, 0.9664, 0.7369], ["O", 0.3762, 0.0908, 0.7136], ["O", 0.8465, 0.2048, 0.2635], ["Sc", 0.2908, 0.2145, 0.6303], ["Sc", 0.1707, 0.5125, 0.6637], ["Sc", 0.5906, 0.8151, 0.254], ["Sc", 0.6076, 0.3136, 0.0456], ["Sc", 0.792, 0.9447, 0.5715], ["Sc", 0.6864, 0.1043, 0.274], ["O", 0.1271, 0.363, 0.0846], ["O", 0.7561, 0.6869, 0.9727], ["O", 0.7518, 0.7795, 0.4999], ["O", 0.8182, 0.5869, 0.7726], ["O", 0.264, 0.1722, 0.0842], ["O", 0.5206, 0.9985, 0.9027], ["O", 0.447, 0.6588, 0.8891], ["Sc", 0.7772, 0.5473, 0.097], ["O", 0.6216, 0.9569, 0.3761], ["O", 0.6034, 0.5158, 0.075], ["O", 0.2039, 0.7024, 0.3359], ["O", 0.6494, 0.0429, 0.6314], ["O", 0.3426, 0.5246, 0.7312], ["Sc", 0.2651, 0.0796, 0.2352], ["O", 0.7832, 0.9923, 0.1669], ["O", 0.2817, 0.2798, 0.31], ["O", 0.0026, 0.3723, 0.3266], ["O", 0.3498, 0.8691, 0.7874], ["O", 0.1357, 0.1753, 0.5413], ["O", 0.9689, 0.2021, 0.0449], ["O", 0.7856, 0.9123, 0.9101], ["O", 0.1441, 0.0056, 0.9374], ["Sc", 0.5704, 0.6876, 0.0048], ["Zr", 0.0371, 0.7648, 0.31], ["Zr", 0.7776, 0.628, 0.3815], ["Zr", 0.1213, 0.8401, 0.0252], ["O", 0.3606, 0.3921, 0.9757], ["O", 0.9696, 0.9357, 0.3164], ["O", 0.9675, 0.9503, 0.0435], ["Zr", 0.9584, 0.3645, 0.1489], ["O", 0.7846, 0.359, 0.054], ["Sc", 0.1389, 0.309, 0.4149], ["Zr", 0.9891, 0.2137, 0.6634], ["O", 0.3295, 0.5337, 0.2058], ["O", 0.9466, 0.5152, 0.0428], ["O", 0.2753, 0.3811, 0.5562], ["O", 0.5953, 0.6607, 0.362], ["Sc", 0.4487, 0.0058, 0.4322], ["Sc", 0.959, 0.9561, 0.8457], ["O", 0.6031, 0.8001, 0.7168], ["Zr", 0.3129, 0.725, 0.1966], ["Sc", 0.6381, 0.2201, 0.58], ["Sc", 0.2763, 0.8073, 0.4738], ["O", 0.5668, 0.3594, 0.6589], ["O", 0.4817, 0.4415, 0.4078], ["Sc", 0.1371, 0.2012, 0.9658], ["Zr", 0.0758, 0.0181, 0.4494], ["O", 0.6146, 0.1572, 0.1284], ["Sc", 0.2377, 0.0035, 0.7884], ["O", 0.4837, 0.6943, 0.1582], ["O", 0.7769, 0.4946, 0.5001], ["Sc", 0.5065, 0.5251, 0.2447], ["Zr", 0.8782, 0.4694, 0.6462], ["O", 0.0259, 0.7671, 0.8723], ["O", 0.6771, 0.2003, 0.9117], ["O", 0.7948, 0.4734, 0.2638], ["Sc", 0.9486, 0.072, 0.189], ["Sc", 0.7594, 0.7578, 0.7943], ["O", 0.1646, 0.2028, 0.7771], ["O", 0.8781, 0.8549, 0.6978], ["Sc", 0.3058, 0.5433, 0.9141], ["O", 0.0115, 0.6008, 0.668], ["O", 0.1413, 0.5159, 0.8426], ["Sc", 0.6547, 0.0323, 0.9991], ["Sc", 0.3962, 0.707, 0.7234], ["Zr", 0.8239, 0.8341, 0.0791], ["Sc", 0.8412, 0.2534, 0.9096], ["Sc", 0.058, 0.7762, 0.6554], ["Sc", 0.4632, 0.2668, 0.3498], ["O", 0.2374, 0.6965, 0.0297], ["O", 0.435, 0.8738, 0.5648], ["O", 0.0403, 0.3827, 0.5877], ["O", 0.7657, 0.717, 0.2142], ["Sc", 0.8163, 0.3376, 0.3905], ["O", 0.9176, 0.3593, 0.7881], ["O", 0.485, 0.3471, 0.187], ["Sc", 0.5732, 0.7639, 0.5198], ["O", 0.4868, 0.63, 0.5839], ["O", 0.8247, 0.2813, 0.5777], ["O", 0.4356, 0.0923, 0.2817], ["O", 0.6535, 0.2417, 0.3994], ["Sc", 0.984, 0.583, 0.8784], ["O", 0.4479, 0.1834, 0.5131], ["O", 0.0956, 0.1291, 0.303], ["O", 0.2173, 0.8961, 0.1739], ["O", 0.951, 0.6487, 0.3935], ["Zr", 0.4481, 0.4567, 0.5826], ["O", 0.0886, 0.8383, 0.4866], ["O", 0.9981, 0.7519, 0.1325], ["Zr", 0.3012, 0.3584, 0.1369], ["O", 0.229, 0.7013, 0.6221], ["O", 0.4125, 0.8258, 0.3352], ["O", 0.0959, 0.9482, 0.7039], ["O", 0.259, 0.9891, 0.4285], ["O", 0.6241, 0.8565, 0.081], ["O", 0.927, 0.0639, 0.5477]]}, "run_times": ["r²SCAN and HSE06 on the channel's crystal in our DFT code (8 atoms): 118 s on 16 vCPUs (AMD EPYC).", "melt, quench and vibrations of the glass with PET-MAD, 6 runs (106 atoms): 1,448 to 1,593 s each on 4 vCPUs (AMD EPYC, Intel Xeon).", "r²SCAN relaxation of the glass in our DFT code, 6 runs (106 atoms): 140 to 406 s each on 16 vCPUs (AMD EPYC, Intel Xeon).", "levels of the glass in our DFT code, once with HSE06 and twice with dielectric-dependent PBE0, 6 runs (106 atoms): 230 to 471 s each on 16 vCPUs (AMD EPYC, Intel Xeon).", "melt and quench of the insulator on the channel with PET-MAD, 10 runs (251 atoms): 441 to 1,296 s each on 16 vCPUs (AMD EPYC, Intel Xeon).", "r²SCAN relaxation of the stack in our DFT code, 10 runs (251 atoms): 242 to 664 s each on 16 vCPUs (AMD EPYC, Intel Xeon)."]}